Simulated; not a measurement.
{"material": "amorphous SiO₂/largely crystalline HfO₂ with an oxide layer of 50% Lu and 50% Pm", "family": "dipole layers between amorphous silica and largely crystalline hafnia", "design": {"dopant": "Lu", "codopant": "Pm", "share": 50}, "added_cations_1e14_per_cm2": {"Lu": 3.63, "Pm": 3.63}, "method": "Learned potentials made this structure. NEP89 quenched the two films, and PET-MAD relaxed them, and then, with every mass set to 25 u, melted the middle of the stack at 5000 K, held it at 3200 K for 4.5 ps, cooled it to 1400 K in 9 ps and then to 100 K, and relaxed it. r²SCAN in our DFT code at 500 eV (PAW, Γ point, dipole correction) then relaxed it for up to 12 steps, towards 0.12 eV/Å. Atoms tagged 0 stayed where the potentials put them, and those tagged 2 moved as one body. The undoped stacks' and crystalline oxides' values were calculated beforehand in our DFT code, with the same PAW files. A threshold shift is the vacuum step of a blank, which is the same stack with a layer of HfO₂, less this stack's. The learned potential is poor for open 4f shells, so it melted La in place of Pm, and only the DFT relaxation tells the two apart. There Pm is trivalent, with its 4f electrons held in the core, so their levels are left out of the gap.", "check_against_measurements": "This method missed its check: for six elements, differences between mean shifts were 0.32 V off, where 0.25 was allowed and predicting no change gives 0.44. That supports a large change's direction, and not its size. The other quantities are unchecked. No measured shift was compared for Lu. No measured shift was compared for Pm.", "limits": "There is no silicon channel, gate metal or fixed charge, and the layer was put at the interface by hand. The potentials have no explicit long-range electrostatics. PET-MAD's energies favour large dipoles more than r²SCAN's do, so it probably exaggerates differences between layers. The slab's free faces can set its gap. The melt's height is fixed by an assumed volume for each oxide, which the added thickness mostly repeats.", "note": "This is one small glass. Its step scatters from glass to glass by 0.6 to 1.2 V, depending on the layer, so only the mean of many is a prediction. A state's shares are as our DFT code divides it among the atoms, and another division would give other shares.", "caution": "Some of these results are doubtful; see the notes after them.", "zero_of_the_shifts": "The blank only adds HfO₂ to HfO₂, which should shift nothing, yet its vacuum step lies 0.26 ± 0.05 V from that of the stack with no layer, for an unknown cause. So the zero of these shifts is unsure by about that much, and those from the blank were mostly more negative than the measured ones.", "threshold_shift_of_all_cells_V": {"mean": -0.48, "standard_error": 0.073, "cells": 127, "mean_from_the_stack_with_no_layer": -0.215}, "r2SCAN": {"vacuum_step_hafnia_less_silica_eV": -1.446, "slab_gap_eV": 3.161, "highest_filled_state_shares": {"O": 0.84, "Si": 0.01, "Hf": 0.0, "Pm": 0.01, "Lu": 0.14}, "lowest_empty_state_shares": {"O": 0.4, "Si": 0.0, "Hf": 0.6, "Pm": 0.0, "Lu": 0.0}, "threshold_shift_V": -0.194, "largest_force_left_eV_per_angstrom": 0.141, "dopants": {"Lu": {"effective_coordination_number": 4.68, "oxygen_bond_angstrom": 2.161, "share_of_its_oxygens_on_Si": 0.5, "share_of_its_oxygens_on_Hf": 0.38}, "Pm": {"effective_coordination_number": 5.21, "oxygen_bond_angstrom": 2.355, "share_of_its_oxygens_on_Si": 0.61, "share_of_its_oxygens_on_Hf": 0.33}}, "Si_O_Si_bridges": 41, "oxygens_on_one_Si": 14, "O_O_bonds": 0}, "HSE06_on_that_structure": {"vacuum_step_hafnia_less_silica_eV": -1.555, "slab_gap_eV": 4.197}, "structure_from_the_learned_potentials": {"cell_angstrom": [10.5, 10.5, 29.0], "elements": "O O Si O Si O Si O O O O Si O Si O O Si O O O O O O Si O O O O Si O O O Si Si Si O O Si O O Si O Si O O Si Si O O Si O Si Si O Si Si O O O O O O O O O O O Si O O Si Si O O Hf Hf O O O Hf Hf O O O O Hf Hf O Hf O Hf Hf O O O O O O O Hf Hf O O O O O O O O O Hf Hf O O O Hf Hf O O Hf O Hf O O O O Hf O Hf Hf O Hf Hf O O O O O Hf O Hf O O O O Pm O O Lu O Pm Pm O Lu O O O O Pm O O O Lu Lu", "tags": "00001100111011010101000000110000100001011011001110101111010001100100101011122122111212212221211121221111211112211212122221222111222112221212122111111111111111111111", "positions_angstrom": [[2.664, 7.051, 7.362], [5.564, 3.476, 7.834], [6.219, 0.589, 6.864], [2.446, 10.055, 8.774], [5.198, 3.756, 11.801], [7.182, 9.65, 9.869], [6.163, 3.412, 6.333], [1.375, 8.033, 5.329], [9.536, 5.619, 14.459], [9.289, 7.918, 9.823], [8.111, 7.797, 15.174], [8.824, 4.387, 7.151], [5.142, 5.429, 11.874], [7.16, 1.792, 15.629], [7.292, 1.156, 7.976], [5.326, 8.041, 12.305], [5.41, 6.345, 5.84], [6.862, 6.981, 10.417], [6.736, 7.254, 5.53], [1.137, 8.497, 10.078], [0.376, 8.959, 7.581], [8.032, 5.595, 7.831], [9.531, 3.603, 8.391], [0.558, 3.048, 8.413], [3.46, 4.846, 8.412], [6.916, 9.828, 6.129], [9.536, 4.737, 10.949], [4.975, 0.131, 12.703], [0.179, 8.973, 5.982], [4.008, 6.889, 5.146], [3.392, 2.081, 8.434], [5.607, 4.732, 5.516], [0.24, 3.778, 11.426], [7.649, 8.38, 6.321], [3.836, 6.4, 8.289], [9.908, 4.815, 6.011], [5.872, 1.86, 5.867], [10.346, 8.965, 9.14], [5.21, 6.528, 7.438], [3.646, 7.449, 9.537], [4.74, 1.435, 13.646], [7.77, 8.082, 7.932], [6.156, 6.732, 11.944], [3.434, 9.449, 11.059], [9.162, 8.438, 5.684], [3.307, 0.58, 7.811], [7.705, 8.13, 9.539], [2.163, 1.86, 18.231], [10.092, 2.583, 12.377], [0.934, 4.253, 5.905], [1.172, 4.608, 12.489], [4.21, 3.451, 8.697], [8.015, 0.5, 9.352], [9.646, 7.789, 13.119], [2.711, 8.807, 9.796], [8.577, 6.853, 13.957], [0.987, 2.714, 5.284], [4.735, 3.48, 10.242], [1.383, 4.032, 7.434], [1.86, 5.415, 5.272], [4.829, 0.07, 7.56], [0.944, 3.146, 10.004], [9.554, 10.402, 9.217], [2.594, 0.757, 6.356], [7.766, 3.491, 6.352], [6.749, 3.417, 11.97], [0.278, 0.039, 5.476], [2.464, 6.873, 5.742], [7.336, 6.381, 12.98], [0.528, 1.597, 7.665], [4.218, 9.214, 12.45], [1.073, 1.298, 6.135], [5.414, 6.888, 16.512], [4.316, 2.773, 12.77], [9.067, 5.352, 19.696], [2.446, 8.798, 23.434], [0.976, 8.801, 22.04], [6.839, 0.41, 16.442], [8.946, 8.81, 21.833], [2.448, 1.796, 23.433], [5.945, 0.069, 18.235], [9.79, 0.072, 20.112], [2.359, 3.65, 19.942], [1.3, 0.05, 23.854], [10.112, 1.907, 18.161], [2.447, 5.294, 23.431], [10.364, 3.548, 22.318], [10.195, 5.14, 18.069], [7.701, 5.3, 23.418], [3.745, 7.047, 23.804], [5.11, 7.049, 22.328], [3.461, 1.782, 19.788], [3.744, 0.048, 23.809], [4.896, 3.386, 20.188], [7.138, 9.096, 18.909], [7.854, 6.733, 18.938], [8.947, 1.799, 21.836], [2.201, 9.008, 17.724], [0.979, 5.297, 22.035], [5.108, 0.049, 22.33], [8.956, 8.695, 19.634], [2.492, 6.64, 15.507], [4.789, 0.107, 20.131], [4.932, 7.094, 20.116], [3.692, 8.803, 21.848], [2.532, 5.14, 17.875], [10.096, 7.095, 20.204], [4.672, 1.797, 18.006], [4.717, 8.926, 18.104], [6.222, 8.8, 22.034], [5.111, 3.548, 22.327], [0.993, 3.581, 18.355], [2.174, 0.002, 19.845], [6.224, 1.797, 22.041], [10.013, 9.042, 17.994], [10.366, 7.049, 22.316], [3.328, 8.827, 19.627], [8.997, 7.052, 23.786], [6.554, 0.047, 23.852], [7.699, 8.8, 23.419], [8.95, 5.301, 21.833], [5.999, 7.273, 18.344], [1.3, 3.549, 23.854], [8.996, 0.052, 23.796], [3.696, 1.796, 21.847], [1.356, 0.512, 16.205], [0.892, 0.133, 18.134], [0.695, 8.495, 15.171], [7.702, 1.798, 23.424], [10.362, 0.052, 22.321], [3.744, 3.544, 23.803], [6.105, 3.334, 18.443], [8.902, 1.956, 19.732], [6.224, 5.3, 22.033], [6.555, 3.552, 23.849], [1.303, 7.046, 23.849], [2.401, 7.048, 19.632], [8.995, 3.55, 23.789], [3.922, 5.575, 16.391], [3.696, 5.295, 21.847], [3.51, 5.35, 19.723], [0.978, 1.8, 22.039], [6.556, 7.051, 23.847], [7.091, 1.468, 19.112], [8.624, 1.893, 14.925], [1.231, 6.924, 13.357], [3.66, 0.927, 14.741], [5.12, 5.181, 18.329], [8.11, 1.68, 12.526], [1.261, 3.451, 16.311], [0.854, 7.086, 17.286], [10.318, 3.512, 14.595], [7.745, 3.838, 19.457], [3.009, 2.225, 16.279], [10.192, 3.558, 20.196], [4.175, 3.846, 15.655], [6.203, 1.803, 14.274], [3.101, 8.754, 13.518], [7.693, 4.367, 9.901], [8.431, 10.287, 13.031], [6.907, 3.042, 16.631], [8.007, 1.734, 10.355], [9.251, 9.448, 14.635], [2.544, 9.396, 15.508]]}, "structure_after_r2SCAN": {"cell_angstrom": [10.5, 10.5, 29.0], "elements": "O O Si O Si O Si O O O O Si O Si O O Si O O O O O O Si O O O O Si O O O Si Si Si O O Si O O Si O Si O O Si Si O O Si O Si Si O Si Si O O O O O O O O O O O Si O O Si Si O O Hf Hf O O O Hf Hf O O O O Hf Hf O Hf O Hf Hf O O O O O O O Hf Hf O O O O O O O O O Hf Hf O O O Hf Hf O O Hf O Hf O O O O Hf O Hf Hf O Hf Hf O O O O O Hf O Hf O O O O Pm O O Lu O Pm Pm O Lu O O O O Pm O O O Lu Lu", "tags": "00001100111011010101000000110000100001011011001110101111010001100100101011122122111212212221211121221111211112211212122221222111222112221212122111111111111111111111", "positions_angstrom": [[2.664, 7.051, 7.362], [5.564, 3.476, 7.834], [6.219, 0.589, 6.864], [2.446, 10.055, 8.774], [5.236, 3.912, 11.758], [7.247, 9.682, 9.873], [6.163, 3.412, 6.333], [1.375, 8.033, 5.329], [9.757, 6.22, 14.449], [9.346, 7.951, 9.801], [8.118, 8.106, 15.214], [8.824, 4.387, 7.151], [5.159, 5.564, 11.88], [7.34, 2.291, 15.356], [7.292, 1.156, 7.976], [5.419, 8.168, 12.293], [5.41, 6.345, 5.84], [6.931, 7.009, 10.435], [6.736, 7.254, 5.53], [1.188, 8.558, 10.149], [0.376, 8.959, 7.581], [8.032, 5.595, 7.831], [9.531, 3.603, 8.391], [0.558, 3.048, 8.413], [3.46, 4.846, 8.412], [6.916, 9.828, 6.129], [9.441, 4.763, 10.84], [5.106, 0.277, 12.57], [0.179, 8.973, 5.982], [4.008, 6.889, 5.146], [3.392, 2.081, 8.434], [5.607, 4.732, 5.516], [0.294, 4.024, 11.296], [7.649, 8.38, 6.321], [3.836, 6.4, 8.289], [9.908, 4.815, 6.011], [5.872, 1.86, 5.867], [10.396, 9.013, 9.152], [5.21, 6.528, 7.438], [3.638, 7.433, 9.542], [4.923, 1.576, 13.512], [7.77, 8.082, 7.932], [6.221, 6.827, 11.958], [3.636, 9.552, 10.898], [9.162, 8.438, 5.684], [3.307, 0.58, 7.811], [7.756, 8.154, 9.54], [2.072, 2.406, 17.826], [10.352, 2.816, 12.324], [0.934, 4.253, 5.905], [1.107, 5.068, 12.27], [4.21, 3.451, 8.697], [8.055, 0.535, 9.345], [9.427, 8.207, 12.936], [2.769, 8.828, 9.785], [8.572, 7.248, 13.918], [0.987, 2.714, 5.284], [4.779, 3.568, 10.215], [1.383, 4.032, 7.434], [1.86, 5.415, 5.272], [4.829, 0.07, 7.56], [1.018, 3.287, 9.956], [9.607, 10.452, 9.236], [2.594, 0.757, 6.356], [7.766, 3.491, 6.352], [6.799, 3.617, 11.855], [0.278, 0.039, 5.476], [2.464, 6.873, 5.742], [7.339, 6.526, 13.086], [0.528, 1.597, 7.665], [4.335, 9.364, 12.336], [1.073, 1.298, 6.135], [5.0, 7.564, 15.986], [4.361, 2.904, 12.704], [8.959, 5.95, 19.174], [2.379, 9.401, 22.94], [0.908, 9.404, 21.546], [7.218, 0.88, 16.184], [8.879, 9.412, 21.339], [2.381, 2.399, 22.939], [5.914, 0.658, 17.812], [9.751, 0.632, 19.596], [2.315, 4.241, 19.45], [1.233, 0.653, 23.36], [10.054, 2.456, 17.684], [2.38, 5.897, 22.937], [10.296, 4.151, 21.824], [10.072, 5.659, 17.56], [7.633, 5.903, 22.924], [3.678, 7.65, 23.31], [5.043, 7.652, 21.834], [3.409, 2.347, 19.323], [3.677, 0.65, 23.315], [4.826, 3.989, 19.714], [6.996, 9.63, 18.495], [7.752, 7.292, 18.345], [8.88, 2.402, 21.342], [1.982, 9.325, 17.432], [0.912, 5.9, 21.541], [5.041, 0.652, 21.837], [8.86, 9.278, 19.098], [2.166, 6.918, 14.995], [4.747, 0.685, 19.668], [4.892, 7.735, 19.552], [3.625, 9.406, 21.354], [2.351, 5.9, 17.484], [9.984, 7.696, 19.679], [4.615, 2.354, 17.56], [4.588, 9.602, 17.543], [6.155, 9.403, 21.541], [5.044, 4.151, 21.834], [0.941, 4.16, 17.905], [2.134, 0.553, 19.393], [6.157, 2.4, 21.547], [9.813, 9.657, 17.383], [10.298, 7.652, 21.823], [3.255, 9.349, 19.175], [8.93, 7.655, 23.292], [6.487, 0.65, 23.359], [7.632, 9.403, 22.926], [8.883, 5.904, 21.339], [5.881, 7.871, 17.752], [1.233, 4.152, 23.361], [8.928, 0.654, 23.302], [3.629, 2.398, 21.353], [1.461, 0.938, 15.861], [0.828, 0.649, 17.741], [0.664, 9.013, 14.835], [7.635, 2.401, 22.93], [10.295, 0.654, 21.827], [3.677, 4.147, 23.31], [6.011, 3.954, 17.99], [8.832, 2.556, 19.236], [6.157, 5.903, 21.54], [6.488, 4.155, 23.355], [1.235, 7.649, 23.355], [2.359, 7.612, 19.506], [8.928, 4.153, 23.295], [3.695, 6.069, 15.926], [3.629, 5.898, 21.354], [3.435, 5.967, 19.264], [0.911, 2.403, 21.545], [6.489, 7.654, 23.354], [6.993, 2.061, 18.741], [8.76, 2.61, 14.661], [1.038, 7.487, 13.025], [3.948, 1.096, 14.709], [5.041, 5.793, 17.819], [8.314, 2.028, 12.44], [1.356, 3.977, 15.909], [0.577, 7.543, 16.652], [10.436, 4.116, 14.268], [7.663, 4.421, 18.995], [3.034, 2.634, 15.903], [10.123, 4.156, 19.706], [4.193, 4.308, 15.396], [6.372, 2.065, 14.04], [3.121, 9.018, 13.331], [7.663, 4.301, 9.782], [8.427, 10.705, 13.156], [6.893, 3.531, 16.274], [8.068, 1.831, 10.279], [9.15, 9.907, 14.819], [2.652, 9.746, 15.315]]}, "notes_on_the_results": {"known_limit": "Where our DFT code holds a lanthanide's 4f shell in the core, it uses pslibrary's PAW files with an added f projector. That projector was set by agreement with VASP, so a repeat in VASP isn't wholly independent. "}, "run_times": ["melt and quench of 2 cells with the learned potential PET-MAD, 64 runs (164 atoms): 2,799 to 5,466 s each on 4 vCPUs (AMD EPYC, Intel Xeon).", "r²SCAN relaxation in our DFT code, 128 runs (164 atoms): 192 to 1,588 s each on 16 vCPUs (AMD EPYC, Intel Xeon).", "HSE06 single point in our DFT code, 4 runs (164 atoms): 889 to 1,066 s each on 16 vCPUs (Intel Xeon)."]}